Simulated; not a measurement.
{"formula": "ScPtGa5", "space_group": "P4/mmm", "property": "Bader charges", "method": {"name": "r²SCAN, with Bader's analysis of the density", "program": "our DFT code", "known_error": "In our tests on over 100 crystals, our DFT code's and VASP's mean charges of an element differed by 0.01 e in the median, and by about 0.3 e at most, in perchlorates, where our DFT code's match a calculation with all the electrons."}, "notes": ["Sites are numbered by element in the order of the structure's list, and are given only where an element's atoms differ by 0.05 e or more.", "A Bader charge is not an oxidation state: in a salt it's usually smaller, and in an alloy it also counts how the atoms share the space.", "Our own script averages the atoms' charges, and gives any maximum of the density on a bond between two like atoms of a non-metal or metalloid to those atoms.", "Electrons between the atoms, as in an electride, count as an atom's unless the density has a maximum there.", "The values leave out spin–orbit coupling."], "values": {"mean_charges_e": {"Sc": 1.44, "Pt": -1.42, "Ga": 0.0}, "charges_of_unlike_sites_e": {"Ga1": -0.42, "Ga2": 0.1}, "mean_basin_volumes_Å3": {"Sc": 11.3, "Pt": 22.7, "Ga": 17.4}}, "structure": {"cell": {"a": 4.265, "c": 6.643}, "sites": [["Sc", "1a", 0, 0, 0], ["Pt", "1b", 0, 0, 0.5], ["Ga", "1c", 0.5, 0.5, 0], ["Ga", "4i", 0, 0.5, 0.2879]], "relaxed_in": "r²SCAN", "starting_structure": "a calculated one from the Alexandria database"}, "ground_state": {"method": "r²SCAN", "program": "our DFT code", "energy_above_hull_meV_per_atom": 26, "magnetic_order": "none"}, "run_times": {"this_property": ["Our DFT code, r²SCAN single point with Bader charges (7 atoms, 720 k-points): 20 s on 4 vCPUs (AMD EPYC)."]}}